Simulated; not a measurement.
{"material": "amorphous Al₆₉Zr₁₆Ti₁₀Hf₅ oxide", "nominal_atomic_percent": {"Al": 25.99, "Hf": 1.88, "O": 62.34, "Ti": 3.77, "Zr": 6.03}, "how_its_cells_were_made": "The learned potential PET-MAD-S 1.6 cooled 6 melts of about 100 atoms (starting temperature 3100 to 3300 K) at 67 to 73 K/ps, with its pressure corrected to DFT's, to 45% of their starting temperature, and then to 300 K in a few ps. VASP, in r²SCAN+rVV10 without spin, then relaxed each glass's atoms and volume at 0 K. Springs kept the hot anions from pairing. So fast a quench leaves more disorder than a real glass has, and the composition may really crystallise or unmix.", "cell": "Number 3 of 6. One cell's values scatter about the glass's.", "atoms_in_the_cell": {"Al": 26, "Hf": 2, "O": 61, "Ti": 3, "Zr": 6}, "structure": {"method": "A learned potential's quench, last relaxed in r²SCAN+rVV10 by our DFT code.", "cubic_cell_side_angstrom": 10.205, "positions_angstrom": {"Al": [[9.66, 10.08, 7.44], [8.84, 9.38, 4.58], [1.97, 6.55, 7.08], [6.15, 9.93, 3.09], [3.26, 6.45, 9.74], [1.41, 8.42, 9.64], [3.99, 8.49, 7.63], [10.13, 6.69, 4.28], [9.77, 7.21, 8.32], [8.79, 1.47, 2.67], [3.36, 8.99, 2.04], [1.9, 8.79, 4.93], [6.72, 3.73, 1.02], [7.74, 0.93, 9.73], [3.59, 4.1, 7.87], [1.09, 3.71, 2.45], [6.91, 8.73, 8.74], [8.33, 4.13, 3.35], [4.05, 0.44, 5.46], [2.54, 4.65, 4.85], [5.61, 5.11, 4.56], [9.27, 4.95, 6.35], [3.51, 4.42, 1.01], [1.82, 6.82, 2.49], [6.67, 2.13, 5.0], [5.24, 1.06, 0.3]], "Hf": [[9.35, 8.9, 1.52], [2.65, 0.97, 8.31]], "O": [[5.46, 1.09, 2.08], [6.2, 10.1, 9.68], [7.33, 5.26, 2.1], [5.1, 8.8, 1.98], [5.89, 6.02, 6.07], [3.58, 1.29, 10.07], [1.71, 3.23, 4.17], [2.59, 8.19, 3.39], [0.03, 7.21, 2.53], [1.73, 6.78, 8.81], [8.66, 2.3, 8.9], [3.08, 4.58, 9.5], [0.14, 6.26, 6.88], [4.09, 4.33, 4.13], [9.79, 4.61, 2.28], [2.91, 0.49, 2.31], [7.86, 4.64, 7.33], [2.51, 7.76, 0.91], [9.99, 4.67, 9.43], [2.72, 5.03, 6.57], [4.12, 6.71, 8.2], [8.05, 8.37, 5.81], [0.38, 8.75, 8.02], [4.09, 0.05, 7.12], [0.07, 3.51, 6.7], [5.99, 7.49, 9.72], [5.66, 6.61, 3.65], [9.38, 0.41, 5.78], [7.33, 0.9, 3.92], [0.85, 9.81, 0.55], [1.55, 5.99, 4.27], [4.86, 1.84, 4.79], [6.79, 3.8, 4.39], [6.43, 2.33, 9.95], [9.69, 10.11, 3.16], [5.1, 9.49, 4.58], [7.23, 4.85, 9.88], [3.12, 2.55, 7.28], [2.08, 5.21, 1.85], [6.87, 2.09, 6.75], [7.95, 7.54, 1.05], [1.29, 2.17, 9.64], [9.25, 2.64, 4.2], [2.89, 9.15, 8.91], [0.72, 1.17, 7.5], [10.05, 7.47, 10.14], [8.29, 9.93, 8.52], [4.41, 6.0, 0.88], [8.35, 0.43, 1.11], [5.35, 4.16, 8.03], [0.33, 2.07, 1.99], [7.86, 2.87, 2.06], [8.95, 5.43, 4.68], [2.26, 0.35, 5.11], [2.74, 7.96, 6.29], [7.45, 8.67, 3.35], [0.21, 8.31, 4.9], [8.03, 7.21, 8.31], [5.8, 8.35, 7.31], [5.01, 3.59, 1.59], [2.6, 2.95, 1.69]], "Ti": [[1.66, 1.26, 1.07], [0.06, 3.09, 8.64], [6.98, 3.22, 8.1]], "Zr": [[6.24, 6.11, 8.2], [6.07, 7.0, 1.6], [4.11, 2.34, 2.94], [6.29, 7.89, 5.24], [0.52, 1.92, 5.42], [8.99, 5.73, 0.74]]}}, "density": {"method": "The volume that VASP's r²SCAN+rVV10 gave after the learned potential's quench.", "known_error": "It was 4% from the measured density (root mean square) in 45 oxide glasses and dense films.", "g_per_cm3": 4.26}, "thermal_conductivity": {"method": "Calculated by the harmonic theory of Allen and Feldman, in r²SCAN+rVV10 without spin, by our plane-wave PAW DFT code. That relaxed the cell's atoms again at its volume, to 0.003 eV/Å, and found its force constants by perturbation theory, at 500 eV and Γ. They were interpolated to 4×4×4 wavevectors, with the long-ranged forces of the Born charges. A mode's diffusivity sums its couplings to the others by the heat flux, and we gave that sum's delta function a Gaussian's standard deviation of 1.5 meV, which is four spacings of the lower half of the modes. The modes have Bose–Einstein statistics, and the structure is frozen at every temperature. Anharmonicity, the long free paths of sound waves, any electrons' heat and a film's interfaces are left out.", "known_error": "It usually reads low, and it failed its check on films. For about 55 bulk oxide glasses at room temperature, it gave a median 0.8 of the measured value, and 0.65 to 1.1 for eight in ten. About a quarter of those were measured as diffusivities, which we multiplied by our own heat capacities. For 19 oxide and nitride films the median was 0.8 too, but that range was 0.5 to 1.6, and it predicted the changes between one laboratory's films no better than assuming none. In–Zn and In–Ga–Zn oxides read 0.45 to 0.75, and no oxide of Hf or Zr could be checked. Other temperatures are nearly unchecked, and the cold values can be much lower still, as Si₃N₄'s was at 100 K.", "at_300_k_w_per_m_k": 1.26, "along_x_y_and_z_at_300_k_w_per_m_k": [1.24, 1.36, 1.18], "by_temperature_w_per_m_k": {"100 K": 0.475, "150 K": 0.751, "200 K": 0.971, "250 K": 1.14, "300 K": 1.26, "400 K": 1.42, "500 K": 1.51, "600 K": 1.57}}, "dielectric_response": {"method": "Perturbation theory in r²SCAN+rVV10 by our DFT code, on a shifted 2×2×2 mesh, with the ions' part from the harmonic modes at Γ. One soft mode can dominate that part in a cell.", "known_error": "These weren't themselves checked against measurements. In 356 oxide cells both constants were a median 2% above those of a method in VASP, whose static constant erred by about 25% against measured oxides. That one was 1.6 to 1.8 times too high for five of nine films with much La or Zr, and only 0.4 to 0.6 of the four highest measured constants, those of Nb₂O₅, SrTa₂O₆, LaLuO₃ and a bismuth borate.", "electronic_dielectric_constant": 3.55, "static_dielectric_constant": 13.1, "mean_born_charges_e": {"Al": 2.95, "Hf": 4.73, "O": -2.1, "Ti": 4.43, "Zr": 4.75}}, "run_times": ["r²SCAN+rVV10 relaxation, perturbation theory with a field and Allen–Feldman sums in our DFT code (98 atoms): 392 s on 16 vCPUs (AMD EPYC)."]}